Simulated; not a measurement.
{"formula": "GdInTe2", "space_group": "R-3m", "property": "relaxed structure and formation energy", "method": {"name": "r²SCAN+rVV10", "program": "dft"}, "notes": ["A learned potential took the relaxation's first steps, and DFT finished it. No distortion of lower symmetry was looked for, except any that an order of spins or orbitals brings, so the crystal may be unstable against one.", "The values with spin–orbit coupling rest on a further run, with no atom moved and the spins started along c. All the others leave it out.", "The hull is built from a list of measured and predicted phases of these elements, in the same method. Most of those were relaxed by a learned potential and then loosely by DFT, which in a few left the potential's cell as it was.", "The formation energy is relative to ferromagnetic hcp Gd, fcc In and trigonal Te.", "Our list of phases has no other structure of this formula, so none was compared.", "Its gap is called direct or indirect in the zone of the magnetic cell, which is twice as large as the crystal's primitive cell and folds its bands.", "Its two gaps alone don't show whether spin–orbit coupling has inverted the bands.", "r²SCAN+rVV10 can choose the wrong magnetic order, or give one to a crystal that really has none."], "caution": "Some of these results are doubtful; see the notes after them.", "structure": {"cell": {"a": 4.406, "c": 24.065}, "sites": [["Gd", "3a", 0, 0, 0], ["In", "3b", 0, 0, 0.5], ["Te", "6c", 0, 0, 0.2589]], "relaxed_in": "r²SCAN+rVV10", "before_relaxation": {"source": "a calculated one from the Alexandria database", "space_group": "R-3m", "cell": {"a": 4.45, "c": 24.276}, "sites": [["Gd", "3a", 0, 0, 0], ["In", "3b", 0, 0, 0.5], ["Te", "6c", 0, 0, 0.2595]]}}, "values": {"formation_energy_eV_per_atom": -1.119, "energy_above_hull_meV_per_atom": 20, "cohesive_energy_eV_per_atom": 4.11, "band_gap_eV": 0.17, "gap_is_direct": true, "least_direct_gap_eV": 0.17, "density_g_per_cm3": 6.49, "volume_Å3_per_atom": 33.71, "magnetic_order": "antiferromagnetic", "kind_of_order_is_decided_in_this_method": true, "net_moment_μB_per_formula_unit": 0.0, "formation_energy_with_spin_orbit_eV_per_atom": -1.11, "band_gap_with_spin_orbit_eV": 0.13, "dimensions_of_bonding": 3, "is_polar": false, "nearest_neighbours_Å": {"Gd–Te": 3.11, "In–Te": 3.38}, "neighbours": {"Gd": "6 Te at 3.11 Å [GdTe₆ octahedron]", "In": "6 Te at 3.38 Å [InTe₆ octahedron, angles 81 to 99°]", "Te": "3 Gd at 3.11 Å and 3 In at 3.38 Å"}, "lowest_mixture_of_other_formulas": [{"formula": "Gd2Te3", "space_group": "Pnma", "share_of_atoms": 0.625, "formation_energy_eV_per_atom": -1.648, "structure_is_from": "the Materials Project"}, {"formula": "In4Te3", "space_group": "Pnnm", "share_of_atoms": 0.292, "formation_energy_eV_per_atom": -0.377, "structure_is_from": "the Materials Project"}, {"formula": "In", "share_of_atoms": 0.083}], "energy_above_that_mixture_meV_per_atom": 20}, "notes_on_the_results": {"notes": ["Through its 6 Te, Gd shares edges with 6 Gd and 6 In, and corners with 6 In. Through its 6 Te, In shares edges with 6 Gd and 6 In, and corners with 6 Gd.", "The relaxed crystal is itself among the listed phases, one built by analogy with a form of TlGdTe₂.", "In r²SCAN+rVV10, a gap as narrow as this crystal's is often half the real one, or less."], "on_the_method": {"known_error": "On compounds with a large volume per atom in our tests, it missed measured formation enthalpies by 0.06 eV per atom and volumes by 1.7% on average. Its competing phases and elements may have used any of our builds. Put on one zero, their energies agreed within 0.13 meV per atom in nine of ten, but about one magnetic run in fifty ended in another state."}}, "run_times": {"relaxation_and_ground_state": ["The learned potential PET-OMat, first guess at the structure, which DFT may not use (4 atoms): 7 s on 4 vCPUs (AMD EPYC).", "r²SCAN+rVV10 single point, 3 runs (spin-polarised): from 7 s (4 atoms, 75 k-points) to 11 s (4 atoms, 256 k-points, light settings) on 4 vCPUs (Intel Xeon), summing to 28 s.", "r²SCAN+rVV10 single point, 2 runs (8 atoms, 128 k-points, spin-polarised, light settings): 10 to 11 s each on 16 vCPUs (Intel Xeon).", "r²SCAN+rVV10 relaxation (4 atoms, 196 k-points, spin-polarised, 5 steps): 21 s on 4 vCPUs (Intel Xeon).", "r²SCAN+rVV10 relaxation, 4 runs (spin-polarised): from 24 s (4 atoms, 338 k-points, 4 steps) to 2.0 min (8 atoms, 1,024 k-points, 4 steps) on 16 vCPUs (Intel Xeon), summing to 3.3 min.", "r²SCAN+rVV10 single point with band energies, 2 runs (8 atoms, 1,024 k-points, spin-polarised): 43 s (bands at 5 k-points) and 64 s (bands at 141 k-points) on 16 vCPUs (Intel Xeon).", "r²SCAN+rVV10 single point with band energies (8 atoms, 48 k-points, bands at 11 k-points, spin-polarised): 26 s on 4 vCPUs (Intel Xeon).", "r²SCAN+rVV10+SOC single point with band energies, 2 runs (8 atoms, 48 k-points): 16 s (with a search for the band edges over many further k-points) and 37 s (bands at 11 k-points) on 16 vCPUs.", "Together these used 1.8 vCPU-hours."]}}